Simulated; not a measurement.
{"formula": "BaB2S4", "space_group": "P2_1/c", "property": "phonon spectrum", "method": {"name": "harmonic phonons by finite displacements in r²SCAN", "program": "The DFT code for the forces and phonopy 4.13 for the interpolation, with our own scripts for the force constants and sums", "known_error": "In our tests of r²SCAN on insulators without moments, the highest optical frequency at Γ, without any longitudinal shift, was typically 1.3% from the measured one (91 crystals) and the entropy at 298 K 1.2% (62), with nine in ten within about 6 and 4%, but one soft polar mode was 30% too low."}, "notes": ["The force constants are from frozen waves at 8 distinct wavevectors, on a superlattice that is at least 12 Å across.", "The LO–TO splitting is from Born charges and ε∞ found by perturbation theory with r²SCAN.", "The optical frequencies at Γ are without the shift of the longitudinal modes.", "The sums over the modes are given whether or not the crystal survives to each temperature, and leave out anharmonicity and thermal expansion.", "An instability between the calculated wavevectors could be missed, as could a weak one to a uniform strain.", "The Debye temperature is that of a Debye spectrum with the same mean frequency, and can lie far from the usual one, which rests on the sound waves.", "The dispersion's lines are in the reciprocal axes of the conventional cell, and run from Γ up to the wave that doubles the primitive cell. A point with * is interpolated, which is least sure for the lowest branches, and can make a real mode imaginary. At ζ = 0 the longitudinal modes have their shift for that direction.", "Wavevectors q are in the reciprocal axes of the conventional cell.", "The remaining notes are on the crystal's structure and ground state.", "The gap in r²SCAN is typically 20 to 30% too narrow, by our tests."], "caution": "The crystal's structure or ground state is in some doubt; see the notes after the results.", "structure": {"cell": {"a": 6.811, "b": 14.491, "c": 6.16, "beta": 110.57}, "sites": [["Ba", "4e", 0.1889, 0.1027, 0.316], ["B", "4e", 0.2748, 0.7296, 0.8087], ["B", "4e", 0.4625, 0.5848, 0.5594], ["S", "4e", 0.0987, 0.7354, 0.9959], ["S", "4e", 0.2813, 0.0093, 0.8503], ["S", "4e", 0.3611, 0.603, 0.8096], ["S", "4e", 0.4782, 0.1951, 0.0686]], "relaxed_in": "r²SCAN", "starting_structure": "a guess, made by putting other elements into another crystal's structure, and relaxing or resizing it with learned potentials"}, "values": {"has_imaginary_modes": false, "highest_frequency_cm-1": 778, "optical_frequencies_at_gamma_cm-1": [47, 53, 56, 61, 65, 74, 78, 80, 86, 90, 95, 110, 111, 112, 125, 133, 137, 138, 142, 153, 167, 172, 185, 191, 191, 192, 200, 221, 225, 229, 236, 238, 238, 250, 251, 256, 257, 276, 280, 288, 292, 304, 309, 311, 314, 315, 342, 357, 382, 390, 393, 406, 408, 425, 425, 425, 426, 515, 517, 580, 592, 600, 603, 613, 616, 626, 633, 641, 650, 655, 658, 669, 670, 684, 695, 730, 730, 745, 747, 764, 765], "highest_longitudinal_frequency_at_gamma_cm-1": 778, "frequencies_at_zone_boundary_cm-1": {"q = (0, 1/2, 0)": [27, 27, 38, 38, 56, 56, 65, 65, 70, 70, 82, 82, 95, 95, 110, 110, 118, 118, 131, 131, 147, 147, 157, 157, 179, 179, 197, 197, 205, 205, 220, 220, 224, 224, 233, 233, 249, 249, 263, 263, 279, 279, 295, 295, 305, 305, 314, 314, 320, 320, 374, 374, 392, 392, 408, 408, 425, 425, 426, 426, 516, 516, 594, 594, 608, 608, 616, 616, 636, 636, 645, 645, 660, 660, 670, 670, 690, 690, 730, 730, 751, 751, 764, 764], "q = (1/2, 0, 0)": [36, 38, 39, 44, 63, 63, 64, 68, 69, 73, 81, 83, 84, 95, 104, 106, 114, 131, 138, 139, 141, 150, 156, 166, 176, 186, 187, 192, 193, 204, 226, 226, 228, 232, 239, 239, 250, 253, 254, 258, 277, 282, 290, 292, 305, 310, 312, 316, 316, 342, 357, 381, 389, 393, 405, 407, 423, 424, 424, 425, 515, 518, 578, 589, 600, 604, 608, 613, 633, 635, 641, 648, 653, 655, 672, 676, 680, 693, 719, 729, 737, 746, 773, 775], "q = (1/2, 1/2, 0)": [38, 38, 47, 47, 55, 55, 68, 68, 73, 73, 87, 87, 95, 95, 98, 98, 119, 119, 134, 134, 148, 148, 158, 158, 180, 180, 198, 198, 205, 205, 219, 219, 227, 227, 233, 233, 252, 252, 263, 263, 279, 279, 297, 297, 305, 305, 315, 315, 321, 321, 373, 373, 391, 391, 406, 406, 424, 424, 424, 424, 516, 516, 586, 586, 602, 602, 609, 609, 635, 635, 644, 644, 653, 653, 673, 673, 688, 688, 725, 725, 740, 740, 775, 775], "q = (0, 0, 1/2)": [43, 43, 52, 52, 66, 66, 68, 68, 78, 78, 88, 88, 97, 97, 115, 115, 124, 124, 140, 140, 149, 149, 175, 175, 183, 183, 191, 191, 197, 197, 214, 214, 223, 223, 238, 238, 260, 260, 265, 265, 279, 279, 294, 294, 312, 312, 324, 324, 340, 340, 366, 366, 393, 393, 395, 395, 416, 416, 417, 417, 516, 516, 588, 588, 614, 614, 620, 620, 623, 623, 650, 650, 659, 659, 676, 676, 693, 693, 696, 696, 746, 746, 750, 750], "q = (0, 1/2, 1/2)": [45, 45, 50, 50, 66, 66, 66, 66, 80, 80, 86, 86, 96, 96, 120, 120, 123, 123, 141, 141, 152, 152, 169, 169, 186, 186, 192, 192, 196, 196, 215, 215, 218, 218, 247, 247, 253, 253, 267, 267, 274, 274, 297, 297, 317, 317, 319, 319, 340, 340, 366, 366, 393, 393, 395, 395, 416, 416, 417, 417, 516, 516, 587, 587, 615, 615, 620, 620, 624, 624, 650, 650, 659, 659, 676, 676, 694, 694, 695, 695, 746, 746, 750, 750], "q = (1/2, 1/2, 1/2)": [57, 57, 58, 58, 67, 67, 70, 70, 83, 83, 87, 87, 97, 97, 122, 122, 126, 126, 142, 142, 143, 143, 173, 173, 184, 184, 192, 192, 196, 196, 214, 214, 218, 218, 244, 244, 254, 254, 269, 269, 270, 270, 296, 296, 316, 316, 318, 318, 340, 340, 365, 365, 391, 391, 394, 394, 416, 416, 418, 418, 517, 517, 584, 584, 615, 615, 622, 622, 624, 624, 639, 639, 656, 656, 685, 685, 696, 696, 697, 697, 746, 746, 753, 753], "q = (1/2, 0, 1/2)": [57, 57, 59, 59, 64, 64, 70, 70, 84, 84, 86, 86, 105, 105, 117, 117, 125, 125, 134, 134, 147, 147, 176, 176, 181, 181, 193, 193, 196, 196, 213, 213, 222, 222, 238, 238, 259, 259, 265, 265, 276, 276, 294, 294, 311, 311, 322, 322, 339, 339, 366, 366, 391, 391, 394, 394, 416, 416, 418, 418, 517, 517, 584, 584, 613, 613, 622, 622, 624, 624, 641, 641, 655, 655, 685, 685, 693, 693, 700, 700, 747, 747, 752, 752]}, "dispersion_cm-1": {"(ζ, 0, 0)": {"ζ = 0": [0, 0, 0, 47, 53, 56, 61, 65, 74, 78, 83, 86, 90, 95, 111, 112, 118, 125, 133, 138, 142, 153, 160, 167, 172, 185, 191, 192, 192, 200, 223, 225, 229, 236, 237, 238, 250, 251, 256, 257, 276, 280, 288, 292, 304, 309, 311, 314, 315, 342, 357, 382, 390, 393, 406, 408, 425, 425, 425, 426, 515, 517, 580, 594, 600, 603, 613, 617, 626, 636, 641, 653, 655, 659, 669, 670, 684, 695, 730, 732, 745, 747, 764, 776], "ζ = 1/4*": [25, 35, 38, 45, 52, 57, 60, 65, 73, 78, 82, 86, 90, 90, 103, 112, 117, 127, 136, 140, 145, 148, 158, 166, 174, 186, 189, 192, 192, 203, 224, 226, 228, 234, 239, 239, 250, 252, 255, 257, 277, 281, 289, 292, 304, 311, 311, 315, 316, 342, 357, 381, 390, 393, 406, 407, 424, 424, 425, 426, 515, 518, 579, 592, 600, 604, 612, 613, 629, 634, 641, 650, 654, 656, 670, 673, 682, 694, 723, 732, 741, 746, 769, 776], "ζ = 1/2": [36, 38, 39, 44, 63, 63, 64, 68, 69, 73, 81, 83, 84, 95, 104, 106, 114, 131, 138, 139, 141, 150, 156, 166, 176, 186, 187, 192, 193, 204, 226, 226, 228, 232, 239, 239, 250, 253, 254, 258, 277, 282, 290, 292, 305, 310, 312, 316, 316, 342, 357, 381, 389, 393, 405, 407, 423, 424, 424, 425, 515, 518, 578, 589, 600, 604, 608, 613, 633, 635, 641, 648, 653, 655, 672, 676, 680, 693, 719, 729, 737, 746, 773, 775]}, "(0, ζ, 0)": {"ζ = 0": [0, 0, 0, 47, 55, 56, 61, 65, 74, 78, 80, 86, 90, 97, 110, 112, 125, 128, 133, 137, 138, 142, 153, 167, 172, 185, 191, 191, 192, 200, 221, 225, 229, 236, 238, 238, 250, 251, 256, 257, 276, 281, 288, 292, 304, 309, 311, 314, 315, 342, 359, 382, 390, 393, 406, 410, 425, 425, 425, 426, 515, 517, 592, 599, 600, 613, 616, 616, 633, 638, 641, 650, 659, 662, 669, 670, 686, 695, 730, 730, 747, 756, 764, 765], "ζ = 1/4*": [14, 20, 32, 40, 51, 59, 60, 67, 73, 77, 79, 85, 91, 98, 110, 110, 119, 129, 131, 132, 143, 144, 153, 160, 180, 184, 187, 197, 197, 202, 222, 225, 227, 230, 232, 236, 248, 251, 259, 265, 271, 288, 288, 294, 302, 310, 312, 315, 315, 333, 365, 380, 391, 392, 407, 409, 425, 425, 426, 426, 515, 517, 593, 596, 604, 611, 616, 616, 634, 637, 642, 648, 659, 661, 669, 670, 687, 693, 730, 731, 748, 754, 764, 765], "ζ = 1/2": [27, 27, 38, 38, 56, 56, 65, 65, 70, 70, 82, 82, 95, 95, 110, 110, 118, 118, 131, 131, 147, 147, 157, 157, 179, 179, 197, 197, 205, 205, 220, 220, 224, 224, 233, 233, 249, 249, 263, 263, 279, 279, 295, 295, 305, 305, 314, 314, 320, 320, 374, 374, 392, 392, 408, 408, 425, 425, 426, 426, 516, 516, 594, 594, 608, 608, 616, 616, 636, 636, 645, 645, 660, 660, 670, 670, 690, 690, 730, 730, 751, 751, 764, 764]}, "(0, 0, ζ)": {"ζ = 0": [0, 0, 0, 47, 53, 56, 61, 65, 74, 78, 80, 86, 95, 104, 111, 112, 118, 125, 133, 138, 139, 142, 153, 167, 172, 185, 191, 192, 192, 200, 222, 225, 229, 236, 237, 238, 250, 251, 256, 258, 276, 280, 288, 292, 304, 309, 311, 314, 315, 342, 357, 382, 390, 393, 406, 408, 425, 425, 425, 426, 515, 517, 580, 600, 603, 613, 616, 620, 626, 633, 641, 655, 658, 659, 669, 670, 684, 695, 730, 737, 745, 747, 764, 765], "ζ = 1/4*": [29, 41, 42, 51, 55, 60, 65, 69, 77, 80, 83, 86, 98, 99, 112, 118, 119, 128, 135, 142, 147, 150, 154, 175, 176, 180, 181, 188, 197, 200, 216, 226, 228, 235, 240, 243, 253, 256, 258, 267, 274, 278, 284, 294, 298, 302, 318, 319, 330, 349, 358, 380, 392, 394, 399, 402, 419, 421, 422, 422, 515, 517, 581, 599, 604, 615, 615, 621, 625, 625, 650, 653, 658, 660, 668, 674, 685, 692, 719, 724, 743, 749, 753, 757], "ζ = 1/2": [43, 43, 52, 52, 66, 66, 68, 68, 78, 78, 88, 88, 97, 97, 115, 115, 124, 124, 140, 140, 149, 149, 175, 175, 183, 183, 191, 191, 197, 197, 214, 214, 223, 223, 238, 238, 260, 260, 265, 265, 279, 279, 294, 294, 312, 312, 324, 324, 340, 340, 366, 366, 393, 393, 395, 395, 416, 416, 417, 417, 516, 516, 588, 588, 614, 614, 620, 620, 623, 623, 650, 650, 659, 659, 676, 676, 693, 693, 696, 696, 746, 746, 750, 750]}}, "density_of_states": {"bin_width_cm-1": 40, "percent_of_modes": [1, 10, 8, 7, 8, 7, 8, 7, 3, 6, 6, 0, 2, 0, 2, 7, 7, 4, 5, 1]}, "mean_frequency_cm-1": 341, "mean_frequency_by_element_cm-1": {"Ba": 80, "B": 592, "S": 280}, "debye_temperature_of_the_mean_frequency_K": 654, "widest_gap_cm-1": 88, "branch_groups": [{"branches": 52, "range_cm-1": [0, 382], "kinetic_energy_percent": {"S": 71, "Ba": 23}}, {"branches": 8, "range_cm-1": [389, 427], "kinetic_energy_percent": {"S": 97}}, {"branches": 2, "range_cm-1": [515, 518], "kinetic_energy_percent": {"B": 88, "S": 12}}, {"branches": 22, "range_cm-1": [578, 778], "kinetic_energy_percent": {"B": 85, "S": 15}}], "zero_point_energy_meV_per_atom": 63.4, "vibrational_free_energy_meV_per_atom": {"50 K": 63, "100 K": 60, "200 K": 48, "298 K": 29, "600 K": -68, "1000 K": -252}, "vibrational_entropy_J_per_K_mol_atoms": {"50 K": 2.6, "100 K": 7.2, "200 K": 15.8, "298 K": 22.8, "600 K": 37.9, "1000 K": 50.0}, "isochoric_heat_capacity_J_per_K_mol_atoms": {"50 K": 4.4, "100 K": 9.3, "200 K": 15.7, "298 K": 19.3, "600 K": 23.1, "1000 K": 24.3}, "isochoric_specific_heat_at_298_K_J_per_g_K": 0.47, "mean_on_site_force_constant_N_per_m": {"Ba": 64, "B": 241, "S": 188}, "rms_displacement_along_one_axis_at_298_K_Å": {"Ba": 0.116, "B": 0.092, "S": 0.098}, "rms_displacement_along_one_axis_at_0_K_Å": {"Ba": 0.043, "B": 0.059, "S": 0.051}, "rms_displacement_by_axis_at_298_K_Å": {"Ba": {"a": 0.111, "b": 0.109, "c": 0.118}, "B": {"a": 0.098, "b": 0.086, "c": 0.088}, "S": {"a": 0.101, "b": 0.095, "c": 0.093}}}, "ground_state": {"method": "r²SCAN", "program": "dft", "energy_above_hull_meV_per_atom": 12, "magnetic_order": "none"}, "notes_on_the_results": {"notes": ["The zone's boundary is listed only where a wave doubles the cell. The softest mode there has 51% of its kinetic energy on Ba and 43% on S.", "The remaining notes are on the crystal's structure and ground state.", "The crystal lies 12 meV per atom above another structure of this formula, a measured one (COD 1510637) in space group Cc."]}, "run_times": {"this_property": ["r²SCAN single point, 192 runs: from 12 s (28 atoms, 48 k-points) to 43 s (56 atoms, 24 k-points) on 16 vCPUs (AMD EPYC), summing to 78 min.", "r²SCAN DFPT permittivity and Born charges with their ground state (28 atoms, 24 k-points, further k-points of its own for the field's response): 42 s on 16 vCPUs (AMD EPYC).", "phonopy, phonon spectrum and thermal properties from given force constants (28 atoms): 7 s on 4 vCPUs (AMD EPYC).", "phonopy, phonon density of states from given force constants (28 atoms): 3 s on 4 vCPUs (AMD EPYC).", "phonopy, phonon dispersion from given force constants (28 atoms): 2 s on 4 vCPUs (AMD EPYC).", "Together these used 21 vCPU-hours."]}}